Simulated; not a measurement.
{"material": "amorphous Hf₈₂Si₁₈ oxide", "family": "amorphous high-κ oxides", "design": {"base": "Hf", "second": "Si", "second_percent": 18, "third": null, "third_percent": 0, "fourth": null, "fourth_percent": 0, "nitrogen": 0}, "nominal_atomic_percent": {"Hf": 27.33, "O": 66.67, "Si": 6.0}, "method": "The learned potential PET-MAD-S 1.6 cooled 6 melts of about 100 atoms (starting temperature 3900 to 4400 K) at 87 to 98 K/ps, with its pressure corrected to DFT's, to 45% of their starting temperature, and then to 300 K in a few ps. r²SCAN+rVV10 then relaxed each glass's atoms and volume at 0 K. Springs kept the hot anions from pairing. So fast a quench leaves more disorder than a real glass has, and the composition may really crystallise or unmix. VASP then calculated the cells in r²SCAN+rVV10 at one k-point, without spin. A cell counts as relaxed if no force is over 0.15 eV/Å. A learned potential proposes how the ions follow a strain or a field, and directions in which it slides are pinned. That can leave one cell's modulus a fifth too high. The moduli are Voigt's averages, an upper bound. Neighbours are counted within 1.32 times the cation's usual distance to its three nearest anions, and their means are over the cations. The mean bond length averages each kind of bond's median. The formation energy is from the elements' crystals and molecules, whose runs had their own cutoff and k-meshes, with no correction. The electrons' responses are plain r²SCAN's. The spectrum is of independent electrons on a finer mesh, with the empty bands raised by HSE06's shift. Tauc's line is fitted where α is 30,000 to 200,000 per cm, and no gap is given where it ends well below the cells' lowest transitions. The index is at 633 nm, from ε∞ in a finite field, with that spectrum's dispersion.", "check_against_measurements": {"summary": "Against measurements on dense films and bulk glasses of oxides and oxynitrides, this method's mean error, and its root-mean-square error in a change, were: density 1% low and 5% (45 cases); Young's modulus 18% low and 21% (29 cases); index 1% high and 3% (34 cases); dielectric constant κ 3% low and 37% (76 cases); Tauc gap 13% low and 23% (31 cases, and 1 with no value). Over amorphous materials of all sorts, they were 1% high and 2% for 50 bond lengths, and 1% high and 13% for 53 coordination numbers. No formation energy or thermal conductivity was compared.", "properties": {"density": {"bar": "met", "least_change_taken_as_resolved": "12%"}, "Young's modulus": {"bar": "missed, with an error in a change of 21% (23% among films), against a bar of 11% and 64% for predicting no change", "least_change_taken_as_resolved": "26%"}, "refractive index": {"bar": "missed, with an error in a change of 4.1% among films, against a bar of 3.5% and 19% for predicting no change", "least_change_taken_as_resolved": "7%"}, "dielectric constant κ": {"bar": "missed, with an error in a change of 37% (45% among films), against a bar of 15% and 90% for predicting no change", "least_change_taken_as_resolved": "57%"}, "Tauc gap": {"bar": "missed, with an error in a change of 23%, against a bar of 9% and 39% for predicting no change", "least_change_taken_as_resolved": "26%"}, "mean bond length": {"bar": "missed, with an error in a change of 2.7% among films, against a bar of 2% and 22% for predicting no change", "least_change_taken_as_resolved": "4%"}, "mean coordination number": {"bar": "missed, with an error in a change of 13% (15% among films), against a bar of 10% and 69% for predicting no change", "least_change_taken_as_resolved": "17%"}}}, "density_g_per_cm3": {"mean": 8.185, "standard_error": 0.112, "cells": 6}, "youngs_modulus_gpa": {"mean": 131.95, "standard_error": 6.429, "cells": 6}, "refractive_index": {"mean": 1.996, "standard_error": 0.018, "cells": 4}, "static_dielectric_constant": {"mean": 15.423, "standard_error": 0.468, "cells": 4}, "tauc_gap_ev": {"mean": 5.683, "standard_error": 0.057, "cells": 4}, "mean_coordination": {"mean": 5.859, "standard_error": 0.067, "cells": 6}, "mean_bond_length_angstrom": {"mean": 2.041, "standard_error": 0.004, "cells": 6}, "formation_energy_ev_per_atom": {"mean": -3.576, "standard_error": 0.008, "cells": 6}, "reuss_lower_bound_on_youngs_modulus_gpa": 119.051, "neighbours": {"Hf": {"O": {"number": 6.264, "median_distance_angstrom": 2.099}}, "O": {"Hf": {"number": 2.565, "median_distance_angstrom": 2.099}, "Si": {"number": 0.364, "median_distance_angstrom": 1.632}}, "Si": {"O": {"number": 4.028, "median_distance_angstrom": 1.632}}}, "spectrum": {"note": "Near and below the gap it includes the defect states that so fast a quench leaves.", "photon_energy_ev": [4.7, 5.2, 5.7, 6.2, 6.7, 7.2, 7.7, 8.2, 8.7], "epsilon_2": [0.0, 0.0, 0.033, 0.348, 1.229, 2.638, 3.893, 4.49, 4.716]}, "notes_on_the_results": {"remarks": ["HSE06's highest filled and lowest empty levels at Γ, which may be a defect's, lie 5.40, 5.84, 5.41, 5.68 eV apart in the cells. It puts the six levels on each side of the gap 1.13 eV further apart, on average, than r²SCAN does.", "Tauc's line is fitted to the cells' mean r²SCAN spectrum of independent electrons, raised by that much, where α is 30,000 to 200,000 cm⁻¹. α first reaches 10,000 cm⁻¹ at 5.85 eV and 100,000 cm⁻¹ at 6.50 eV.", "The cells' own indices are 1.993, 1.960, 1.985, 2.043, and those cells' mean density is 8.210 g/cm³."]}, "run_times": ["melt and quench on the learned potential PET-MAD-S 1.6 (with VASP's single points, to correct its pressure), 5 runs (99 to 102 atoms): 6,500 to 8,728 s each on 4 vCPUs (AMD EPYC).", "r²SCAN+rVV10 relaxation in VASP, 6 runs (99 to 102 atoms): 274 to 486 s each on 16 vCPUs (AMD EPYC, Intel Xeon).", "r²SCAN response to a field in VASP, 4 runs (99 atoms): 993 to 1,808 s each on 16 vCPUs (AMD EPYC, Intel Xeon).", "r²SCAN+rVV10 force constants in VASP, 4 runs (99 atoms): 430 to 773 s each on 16 vCPUs (AMD EPYC, Intel Xeon).", "r²SCAN+rVV10 elastic constants in VASP, 6 runs (99 to 102 atoms): 820 to 2,600 s each on 16 vCPUs (AMD EPYC, Intel Xeon).", "HSE06 levels in VASP, 4 runs (99 atoms): 213 to 329 s each on 16 vCPUs (AMD EPYC, Intel Xeon).", "r²SCAN optical spectrum in VASP, 4 runs (99 atoms): 717 to 900 s each on 16 vCPUs (AMD EPYC).", "melt and quench on the learned potential PET-MAD-S 1.6 (99 atoms): 7,806 s on 4 vCPUs (AMD EPYC)."]}